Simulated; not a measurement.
{"formula": "NaAgSn2I6", "space_group": "R3", "property": "orbital make-up of the electronic states", "method": {"name": "r²SCAN+rVV10, with Löwdin's projections of the states", "program": "our DFT code", "known_error": "In our tests on 61 crystals, our DFT code and VASP agreed within 0.05 eV on a centre and 1 point on a share nine times in ten, but another choice of orbitals often changes a share by 10 to 60% of itself, and typically moves a centre by 0.1 eV, or by 0.3 for an early metal's d and 0.7 for a metal's p."}, "notes": ["Our DFT code projects the states on free atoms' orbitals, made orthogonal by Löwdin's method, and our own script averages over energy, so counts and shares are approximate.", "A shell's centre is the mean energy of the middle 80% of its filled states, over all its element's atoms, and its marks are the means around their 10% and 90% points. Its count includes its share of the bonds, so a formally empty shell has one too.", "Energies are from the valence-band top, and states are counted down to −12 eV, or −17 for Sn 5s, Sn 5p and I 5p. A shell may have gaps between its marks, so its centre is a mean and needn't be a level. Weight in a distant band can pull a mark far out, and the centre too.", "The shares of the highest filled and the lowest empty state are means over any states that are degenerate with them. Those within 0.3 eV can differ, since a flatter band nearby can outweigh that state.", "The rest of the states lies in shells that aren't named, such as most elements' outer s, or in no orbital, as between the atoms. Most metals' empty p shells aren't projected on, so their neighbours' counts and shares take in part of that weight.", "These states are calculated without spin–orbit coupling, which would split I 5p and Sn 5p.", "The remaining notes are on the crystal's structure and ground state.", "r²SCAN+rVV10 puts Cu's and Ag's filled d levels too high, so such a compound's gap is typically 1 to 2 eV too narrow, and can close.", "With spin–orbit coupling a gap in r²SCAN+rVV10 is usually too narrow, so it needn't be nearer the real one than the gap without."], "values": {"filled_shells": {"Ag 4d": {"electrons_per_atom": 9.9, "centre_eV": -3.39, "lower_mark_eV": -4.1, "upper_mark_eV": -1.8}, "Sn 5s": {"electrons_per_atom": 2.0, "centre_eV": -6.01, "lower_mark_eV": -8.5, "upper_mark_eV": -0.9}, "Sn 5p": {"electrons_per_atom": 1.7, "centre_eV": null, "lower_mark_eV": null, "upper_mark_eV": -2.2}, "I 5p": {"electrons_per_atom": 5.4, "centre_eV": -2.58, "lower_mark_eV": -4.3, "upper_mark_eV": -1.1}}, "shares_within_0.3_eV_of_the_valence_band_top_percent": {"I 5p": 64, "Sn 5s": 28, "Sn 5p": 4, "Ag 4d": 1, "the rest": 2}, "shares_within_0.3_eV_of_the_conduction_band_bottom_percent": {"Sn 5p": 73, "I 5p": 12, "the rest": 15}, "shares_of_the_highest_filled_state_percent": {"I 5p": 66, "Sn 5s": 30, "Sn 5p": 2, "Ag 4d": 1, "the rest": 2}, "shares_of_the_lowest_empty_state_percent": {"Sn 5p": 75, "I 5p": 9, "the rest": 16}}, "structure": {"cell": {"a": 7.742, "c": 21.709}, "sites": [["Na", "3a", 0, 0, 0], ["Ag", "3a", 0, 0, 0.5018], ["Sn", "3a", 0, 0, 0.1799], ["Sn", "3a", 0, 0, 0.6816], ["I", "9b", 0.0062, 0.6878, 0.5886], ["I", "9b", -0.0012, 0.3478, 0.7581]], "relaxed_in": "r²SCAN+rVV10", "starting_structure": "a calculated one from the Alexandria database"}, "ground_state": {"method": "r²SCAN+rVV10", "program": "our DFT code", "energy_above_hull_meV_per_atom": 35, "magnetic_order": "none"}, "notes_on_the_results": {"notes": ["Part of Sn 5p lies far down, among the s bands, which pull its lower mark down to −12.1 eV, and can pull its centre too, which comes out at −4.31 eV, so neither is given as a value."]}, "run_times": {"this_property": ["Our DFT code, r²SCAN+rVV10 single point with density of states (10 atoms, 4×4×4 k-mesh, 9×9×9 k-mesh for the density of states): 50 s on 16 vCPUs (Intel Xeon)."]}}